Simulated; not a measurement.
{"material": "amorphous Ta₅₆Hf₂₃Al₁₅Ti₆ oxide", "family": "optical oxide films and glasses", "design": {"base": "Ta", "second": "Al", "second_percent": 15, "third": "Hf", "third_percent": 23, "fourth": "Ti", "fourth_percent": 6}, "nominal_atomic_percent": {"Al": 4.68, "Hf": 7.18, "O": 68.8, "Ta": 17.47, "Ti": 1.87}, "method": "The learned potential PET-MAD-S 1.6 cooled 6 melts of about 99 atoms (starting temperature 4200 to 4500 K) at 93 to 99 K/ps, with its pressure corrected to DFT's, to 45% of their starting temperature, and then to 300 K in a few ps. r²SCAN+rVV10 then relaxed each glass's atoms and volume at 0 K. Springs kept the hot anions from pairing. So fast a quench leaves more disorder than a real glass has, and the composition may really crystallise or unmix. VASP then calculated the cells in r²SCAN+rVV10 at one k-point, without spin. A cell counts as relaxed if no force is over 0.15 eV/Å. A learned potential proposes how the ions follow a strain or a field, and directions in which it slides are pinned. That can leave one cell's modulus a fifth too high. The moduli are Voigt's averages, an upper bound. Neighbours are counted within 1.32 times the cation's usual distance to its three nearest anions, and their means are over the cations. The mean bond length averages each kind of bond's median. The formation energy is from the elements' crystals and molecules, whose runs had their own cutoff and k-meshes, with no correction. The electrons' responses are plain r²SCAN's. The spectrum is of independent electrons on a finer mesh, with the empty bands raised by HSE06's shift. Tauc's line is fitted where α is 30,000 to 200,000 per cm, and no gap is given where it ends well below the cells' lowest transitions. The index is at 633 nm, from ε∞ in a finite field, with that spectrum's dispersion.", "check_against_measurements": {"summary": "Against measurements on dense films and bulk glasses of oxides and oxynitrides, this method's mean error, and its root-mean-square error in a change, were: density 1% low and 5% (45 cases); Young's modulus 18% low and 21% (29 cases); index 1% high and 3% (34 cases); dielectric constant κ 3% low and 37% (76 cases); Tauc gap 13% low and 23% (31 cases, and 1 with no value). Over amorphous materials of all sorts, they were 1% high and 2% for 50 bond lengths, and 1% high and 13% for 53 coordination numbers. No formation energy or thermal conductivity was compared.", "properties": {"density": {"bar": "met", "least_change_taken_as_resolved": "12%"}, "Young's modulus": {"bar": "missed, with an error in a change of 21% (23% among films), against a bar of 11% and 64% for predicting no change", "least_change_taken_as_resolved": "26%"}, "refractive index": {"bar": "missed, with an error in a change of 4.1% among films, against a bar of 3.5% and 19% for predicting no change", "least_change_taken_as_resolved": "7%"}, "dielectric constant κ": {"bar": "missed, with an error in a change of 37% (45% among films), against a bar of 15% and 90% for predicting no change", "least_change_taken_as_resolved": "57%"}, "Tauc gap": {"bar": "missed, with an error in a change of 23%, against a bar of 9% and 39% for predicting no change", "least_change_taken_as_resolved": "26%"}, "mean bond length": {"bar": "missed, with an error in a change of 2.7% among films, against a bar of 2% and 22% for predicting no change", "least_change_taken_as_resolved": "4%"}, "mean coordination number": {"bar": "missed, with an error in a change of 13% (15% among films), against a bar of 10% and 69% for predicting no change", "least_change_taken_as_resolved": "17%"}}}, "density_g_per_cm3": {"mean": 7.325, "standard_error": 0.139, "cells": 6}, "youngs_modulus_gpa": {"mean": 109.465, "standard_error": 6.69, "cells": 6}, "refractive_index": {"mean": 2.037, "standard_error": 0.026, "cells": 4}, "static_dielectric_constant": {"mean": 15.362, "standard_error": 1.093, "cells": 4}, "tauc_gap_ev": {"mean": 4.68, "standard_error": 0.061, "cells": 4}, "mean_coordination": {"mean": 5.645, "standard_error": 0.089, "cells": 6}, "mean_bond_length_angstrom": {"mean": 1.981, "standard_error": 0.007, "cells": 6}, "formation_energy_ev_per_atom": {"mean": -3.208, "standard_error": 0.007, "cells": 6}, "reuss_lower_bound_on_youngs_modulus_gpa": 98.263, "neighbours": {"Al": {"O": {"number": 4.643, "median_distance_angstrom": 1.801}}, "Hf": {"O": {"number": 6.302, "median_distance_angstrom": 2.11}}, "O": {"Al": {"number": 0.317, "median_distance_angstrom": 1.801}, "Hf": {"number": 0.661, "median_distance_angstrom": 2.11}, "Ta": {"number": 1.444, "median_distance_angstrom": 1.969}, "Ti": {"number": 0.139, "median_distance_angstrom": 1.889}}, "Ta": {"O": {"number": 5.692, "median_distance_angstrom": 1.969}}, "Ti": {"O": {"number": 5.182, "median_distance_angstrom": 1.889}}}, "spectrum": {"note": "Near and below the gap it includes the defect states that so fast a quench leaves.", "photon_energy_ev": [3.7, 4.2, 4.7, 5.2, 5.7, 6.2, 6.7, 7.2, 7.7], "epsilon_2": [0.0, 0.0, 0.037, 0.424, 1.408, 2.694, 4.057, 4.726, 4.813]}, "notes_on_the_results": {"remarks": ["HSE06's highest filled and lowest empty levels at Γ, which may be a defect's, lie 4.72, 4.64, 4.47, 4.69 eV apart in the cells. It puts the six levels on each side of the gap 1.17 eV further apart, on average, than r²SCAN does.", "Tauc's line is fitted to the cells' mean r²SCAN spectrum of independent electrons, raised by that much, where α is 30,000 to 200,000 cm⁻¹. α first reaches 10,000 cm⁻¹ at 4.90 eV and 100,000 cm⁻¹ at 5.50 eV.", "The cells' own indices are 1.986, 2.003, 2.100, 2.056, and those cells' mean density is 7.217 g/cm³."]}, "run_times": ["melt and quench on the learned potential PET-MAD-S 1.6 (with VASP's single points, to correct its pressure), 6 runs (99 to 100 atoms): 6,434 to 9,518 s each on 4 vCPUs (AMD EPYC).", "r²SCAN+rVV10 relaxation in VASP, 6 runs (99 to 100 atoms): 427 to 2,940 s each on 16 vCPUs (AMD EPYC, Intel Xeon).", "r²SCAN response to a field in VASP, 4 runs (99 to 100 atoms): 1,026 to 2,840 s each on 16 vCPUs (AMD EPYC).", "r²SCAN+rVV10 force constants in VASP, 4 runs (99 to 100 atoms): 469 to 1,152 s each on 16 vCPUs (AMD EPYC, Intel Xeon).", "r²SCAN+rVV10 elastic constants in VASP, 6 runs (99 to 100 atoms): 735 to 1,400 s each on 16 vCPUs (AMD EPYC, Intel Xeon).", "HSE06 levels in VASP, 4 runs (99 to 100 atoms): 281 to 456 s each on 16 vCPUs (AMD EPYC, Intel Xeon).", "r²SCAN optical spectrum in VASP, 4 runs (99 to 100 atoms): 683 to 1,558 s each on 16 vCPUs (AMD EPYC, Intel Xeon)."]}